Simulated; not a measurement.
{"formula": "BN", "space_group": "F-43m", "property": "point defect", "of": {"defect": "B on N's site"}, "method": {"name": "HSE06 supercell at one k-point, with the atoms relaxed from where r²SCAN left them after a search in PBEsol, and corrected for its size, with r²SCAN's changes of energy in a larger supercell of 280 atoms", "program": "VASP 6.6.1, with our DFT code for the band gap and the permittivities, and pydefect 0.10.1 for the correction", "known_error": "This sort of defect wasn't checked systematically, but donors' levels deeper than 0.1 eV were 0.3 eV from measured ones on average, and anion vacancies' 0.5 eV; it binds localised holes less deeply than our study in r²SCAN, by up to 2 eV in the widest gaps; those tests had no larger supercell and no relaxation in the hybrid."}, "notes": ["Only the nearest neighbours are listed, so longer bonds may be left out.", "The remaining notes are on the crystal's structure and ground state.", "The measured crystal that matches it was made under high pressure, and may be only metastable at normal pressure.", "A real form can lie above another if it is made at high pressure or temperature. DFT can also misrank two forms, as r²SCAN puts rutile above anatase, and hcp Co above bcc.", "The gap in r²SCAN is typically 20 to 30% too narrow, by our tests."], "caution": "Some of these results are doubtful; see the notes after them.", "structure": {"cell": {"a": 3.61}, "sites": [["B", "4a", 0, 0, 0], ["N", "4c", 0.25, 0.25, 0.25]], "relaxed_in": "r²SCAN", "starting_structure": "a measured one from the Crystallography Open Database"}, "values": {"host_band_gap_eV": 5.8, "stable_charges": [2, 1, 0, -1, -2], "transition_levels": [{"charges": "+2/+1", "above_valence_band_eV": 0.35, "below_conduction_band_eV": 5.45}, {"charges": "+1/0", "above_valence_band_eV": 1.39, "below_conduction_band_eV": 4.4}, {"charges": "0/-1", "above_valence_band_eV": 2.61, "below_conduction_band_eV": 3.19}, {"charges": "-1/-2", "above_valence_band_eV": 3.81, "below_conduction_band_eV": 1.98}], "capture_of_a_carrier": {"charge_before": 0, "captures": "electron", "zero_phonon_line_eV": 3.19, "relaxation_energy_eV": 1.11, "mean_phonon_energy_meV": 113, "huang_rhys_factor": 9.8, "classical_barrier_to_nonradiative_capture_eV": 0.97, "emission_peak_if_radiative_eV": 2.08, "emission_width_at_300_K_eV": 0.85}}, "ground_state": {"method": "r²SCAN", "program": "our DFT code", "energy_above_hull_meV_per_atom": 59, "magnetic_order": "none"}, "notes_on_the_results": {"notes": ["Charges from +2 to −2 were calculated, in a supercell of 128 atoms whose images lie 10.2 Å apart. There, at one mean-value k-point, away from Γ, VASP relaxed 13 defect structures with PBEsol, and then, with r²SCAN, the best at each charge that the defect held. A relaxation stops, often at its first step in the second functional, once it is predicted to gain under 4 meV more in the first or 8 meV in the second, and that gain is counted. One that runs out of steps may have up to 50 meV left. The size correction (after Kumagai and Oba) uses a static permittivity of 6.9.", "VASP then relaxed the perfect cell and six of the defect's structures in HSE06, on the same lattice. The perfect cell's atoms hardly moved. The valence-band top is the perfect cell's highest level, moved by r²SCAN's step from its k-point to the true top, and the gap of 5.8 eV is HSE06's by our DFT code.", "With r²SCAN, VASP also relaxed the states that are stable or nearly so in a larger supercell, of 280 atoms whose images lie 13.0 Å apart, and corrected them likewise. That changed their energies by +0.03 eV at +2, +0.10 eV at +1, +0.11 eV at 0, +0.08 eV at −1 and −0.14 eV at −2. HSE06 wasn't run in that cell, and its energies at those charges are given the same changes. A still larger cell might move a level by up to as much again, either way.", "As the Fermi level rises through the gap, the defect's charge goes from +2 to +1, then 0, then −1, then −2. (+2/+1) lies 0.35 eV above the valence-band top and 5.45 eV below the conduction-band bottom. (+1/0) lies 1.39 eV above the valence-band top and 4.40 eV below the conduction-band bottom. (0/−1) lies 2.61 eV above the valence-band top and 3.19 eV below the conduction-band bottom. (−1/−2) lies 3.81 eV above the valence-band top and 1.98 eV below the conduction-band bottom.", "Counting from the valence-band top, the study from r²SCAN's energies, in the same gap, has (+2/+1) at 0.54 eV; (+1/0) at 1.60 eV; (0/−1) unsettled at 2.56 eV; (−1/−2) at 4.06 eV. That study's energy at a charge of −1 isn't plain r²SCAN's, whose self-interaction tends to spread a carrier. The trapped hole's energy is taken from its orbital, as calculated in the same structure without that carrier.", "At a charge of −2, it has 4 B at 1.58 Å, where N had 4 B at 1.56 Å. At a charge of −1, with one unpaired electron and 71% of the atoms' spin on three B, it has 4 B at 1.59 to 1.68 Å, where N had 4 B at 1.56 Å. At a charge of 0, it has 3 B at 1.60 Å, where N had 4 B at 1.56 Å. At a charge of +1, with one unpaired electron and 57% of the atoms' spin on two B, it has 3 B at 1.60 to 1.74 Å, where N had 4 B at 1.56 Å, and lies 0.3 Å off the site. At a charge of +2, it has 2 B at 1.59 Å, where N had 4 B at 1.56 Å, and lies 0.3 Å off the site.", "The defect's own relaxation in HSE06 gained 0.05 eV at +2, 0.03 eV at +1, 0.02 eV at 0, 0.01 eV at −1 and 0.00 eV at −2. With self-interaction taken out, the study in r²SCAN traps a hole 4.06 eV from the valence-band top, at a charge of −1. Methods can differ by half an eV or more on such a carrier, even on one structure.", "At a charge of 0 the defect can capture an electron from the conduction-band bottom, which frees 3.19 eV. The atoms then move, by 0.9 amu^½ Å in mass-weighted distance, and give 1.11 eV to phonons, so the emission peaks at 2.08 eV. Of that relaxation, 0.18 eV is the correction for the cell's size, mostly for the ions' polarisation beyond it. The motion and its forces are only those within the cell. By the forces that set off that motion, the phonons' mean energy is 113 meV, and so the Huang–Rhys factor is 9.8. That makes the band 0.83 eV wide at half its height in the cold, and 0.85 eV at 300 K. The two states' parabolas cross 0.97 eV up, which is the classical barrier to capture without light. Any error in HSE06's gap passes into these energies. Stiff modes rule the phonons' mean energy, so the Huang–Rhys factor is a lower bound. In our one test, HSE06 put the emission of C in GaN 0.6 eV too low.", "HSE06 often makes so wide a gap too narrow, by a few tenths of an eV or, in the widest, by over 2 eV, so levels may lie further from one edge or both than is given, and one just inside the true gap may be missed.", "The remaining notes are on the crystal's structure and ground state.", "The crystal lies 59 meV per atom above another structure of this formula, a measured one (COD 9008997) in space group P6_3/mmc, whose strongest bonds, judged by their lengths, form layers."]}, "run_times": {"this_property": ["Our DFT code, r²SCAN single point (2 atoms, 9×9×9 k-mesh): 5 s on 4 vCPUs (AMD EPYC).", "Our DFT code, HSE06 single point with band energies (2 atoms, 432 k-points, bands at 1 k-point): 8 s on 16 vCPUs (AMD EPYC).", "Our DFT code, r²SCAN single point with band energies (2 atoms, 11×11×11 k-mesh, bands at 4 k-points): 2 s on 4 vCPUs (Intel Xeon 6975P-C).", "Our DFT code, r²SCAN DFPT Γ-point phonons, permittivity and Born charges with their ground state (2 atoms, 9×9×9 k-mesh, 9×9×9 k-mesh for the density and further k-points of its own for the field's response): 5 s on 4 vCPUs (Intel Xeon 6975P-C).", "pydefect, finite-size charge corrections, 31 runs: 2 to 6 s each on 4 vCPUs, summing to 78 s.", "Its runs, timed or not, include those on the perfect crystal, and the semilocal search for the defect's structures."]}}